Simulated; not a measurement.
{"formula": "Sr2H2IBr", "space_group": "P4mm", "property": "spin–orbit splittings at the band edges", "method": {"name": "r²SCAN with spin–orbit coupling", "program": "dft", "known_error": "In our tests on 11 semiconductors with no atom heavier than tellurium, r²SCAN's split-off energies were typically 5% under the measured ones (in Carrier and Wei, arXiv:cond-mat/0403409), while its gaps are usually too narrow, and its spin splittings have had only one test against measurement (Sakano et al., arXiv:1205.3005)."}, "notes": ["The bands, and so the gap, were made self-consistent with spin–orbit coupling, with no atom moved.", "The remaining notes are on the crystal's structure and ground state.", "The gap in r²SCAN+rVV10 is typically 20 to 30% too narrow, by our tests."], "caution": "The crystal's structure or ground state is in some doubt; see the notes after the results.", "values": {"r²SCAN_gap_without_the_coupling_eV": 4.0, "r²SCAN_gap_with_the_coupling_eV": 3.91, "valence_top_at": "Z", "conduction_bottom_at": "Z", "valence_spin_splitting_meV": 0, "valence_spin_splitting_coefficient_α_eV_Å": "under 0.05", "conduction_spin_splitting_meV": 0, "conduction_spin_splitting_coefficient_α_eV_Å": "under 0.05"}, "structure": {"cell": {"a": 4.247, "c": 7.851}, "sites": [["Sr", "1a", 0, 0, 0], ["Sr", "1b", 0.5, 0.5, 0.3384], ["H", "2c", 0.5, 0, 0.1786], ["I", "1a", 0, 0, 0.5397], ["Br", "1b", 0.5, 0.5, 0.8645]], "relaxed_in": "r²SCAN+rVV10", "starting_structure": "a calculated one, made by putting other elements into a structure from the Materials Project or the Crystallography Open Database and relaxing it with the learned potential PET-OMat"}, "ground_state": {"method": "r²SCAN+rVV10", "program": "dft", "energy_above_hull_meV_per_atom": 6, "magnetic_order": "none"}, "notes_on_the_results": {"notes": ["Without the coupling, neither edge is a threefold level that lies clear of the other bands, so no split-off energy is given.", "Spins at the valence edge: the band's two branches lie within 1 meV of each other. Near Z they have no splitting that is linear in k, or one with a coefficient under 0.05 eV Å. The fit gives about 0.022, which is too small to be resolved here.", "Spins at the conduction edge: the band's two branches lie within 1 meV of each other. Near Z they have no splitting that is linear in k, or one with a coefficient under 0.05 eV Å.", "The remaining notes are on the crystal's structure and ground state.", "The crystal's strongest bonds, judged by their lengths, formed layers before its relaxation, and now form a three-dimensional network."]}, "run_times": {"this_property": ["r²SCAN single point, 2 runs (6 atoms): 4 s (64 k-points) and 8 s (294 k-points) on 4 vCPUs.", "r²SCAN single point with band energies, 3 runs (6 atoms, 64 k-points): from 4 s (bands at 5 k-points) to 11 s (bands at 25 k-points) on 4 vCPUs, summing to 24 s.", "r²SCAN+SOC single point with band energies (6 atoms, 64 k-points, with a search for the band edges over many further k-points): 18 s on 16 vCPUs (Intel Xeon).", "Together these used 7.2 vCPU-minutes."]}}